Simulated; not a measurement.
{"formula": "Na6PuO6", "space_group": "R-3", "property": "refractive index and optical absorption", "method": {"name": "r²SCAN by independent particles, moved to HSE06's gap, without excitons, local fields, phonons or spin–orbit coupling", "program": "dft", "known_error": "In our test on PbTe, whose gap spin–orbit coupling nearly closes, this method falsely made it a solar cell of 28% efficiency."}, "notes": ["Spin–orbit coupling, which is left out, splits a partly filled f shell, and may change the gap and this spectrum markedly.", "The onsets share the error of HSE06's gap. We have no test on such magnets, and in our tests on four magnetic dioxides of actinides HSE06 missed the measured gap by 0.3 eV on average.", "The remaining notes are on the crystal's structure and ground state.", "A partly filled 5f shell has several states in r²SCAN, and a calculation can end in one that is up to 0.1 eV per atom above the lowest, with another gap and another ranking of the magnetic orders.", "r²SCAN puts the filled 5f levels of plutonium too high and the empty ones too low, so the real gap may be much wider than r²SCAN's, as it was by 1.5 to 2 eV in our tests of three dioxides.", "The ground state's two gaps alone don't show whether spin–orbit coupling has inverted the bands.", "With spin–orbit coupling a gap in r²SCAN is usually too narrow, unless the bands are inverted, so it needn't be nearer the real one than the gap without.", "r²SCAN can choose the wrong magnetic order, or give one to a crystal that really has none."], "caution": "Some of these results are doubtful; see the notes after them.", "values": {"refractive_index_at_long_wavelengths": 1.79, "electronic_permittivity": 3.2, "refractive_index_at_589_nm": 1.84, "birefringence_at_long_wavelengths": 0.002, "birefringence_at_589_nm": 0.007, "abbe_number": 18, "onset_of_direct_absorption_at_1_per_μm_eV": 2.77, "onset_above_band_gap_eV": 0.06, "onset_of_direct_absorption_at_10_per_μm_eV": 4.22, "direct_absorption_at_589_nm_per_μm": 0, "efficiency_of_an_ideal_solar_cell_0.5_μm_thick_by_direct_absorption_percent": 2.6}, "structure": {"cell": {"a": 9.026, "c": 7.622}, "sites": [["Na", "18f", 0.0441, 0.2611, 0.6696], ["Pu", "3a", 0, 0, 0], ["O", "18f", 0.0474, 0.2068, 0.1608]], "relaxed_in": "r²SCAN", "starting_structure": "a guess, made by putting other elements into another crystal's structure, and relaxing or resizing it with learned potentials"}, "ground_state": {"method": "r²SCAN", "program": "dft", "energy_above_hull_meV_per_atom": 7, "magnetic_order": "ferromagnetic", "kind_of_order_is_decided_in_this_method": false}, "notes_on_the_results": {"notes": ["Spin–orbit coupling takes much of r²SCAN's gap, so this spectrum, which lacks it, may be far from the real one.", "Every transition is moved up by 1.80 eV, which makes the least direct gap 2.75 eV, as in HSE06. The band gap in HSE06 is 2.70 eV, and without phonons nothing is absorbed between the two.", "The transition across r²SCAN's least direct gap, at Γ, is forbidden or nearly so: its Kane energy 2|p|²/m is under 0.01 eV. No transition at that point up to 3.0 eV higher has a mean Kane energy of 1 eV.", "Up to 10 eV, the mean ε₂, smoothed by 0.1 eV, has peaks of 2.4 at 4.4 eV, 2.4 at 5.1 eV, 4.6 at 6.4 eV and 5.0 at 7.0 eV.", "Sunlight (AM1.5G) offers 4.0 mA/cm² above the band gap of 2.70 eV, of which a film 500 nm thick on a mirror, with no reflection at its front, absorbs 1.2. With only the radiative loss of a perfect absorber with that gap, a film's efficiency would be 2.6%. That is as uncertain as the absorption near the edge.", "The shift exceeds the gap that it corrects, so the strength of the absorption near the edge is uncertain. Where that absorption is strong, the index is uncertain too, even at long wavelengths. In a magnet one shift for all transitions is crude, and those within an ion's own shell, which colour many such crystals, are missing. With Pu, spin–orbit coupling could lower the edge by anything from almost nothing to about 1.2 eV, and no value from this spectrum is corrected for that. If p, d or f levels of Pu form a band edge, spin–orbit coupling mixes them, which can brighten a weak or forbidden transition, though not one that parity forbids. r²SCAN misplaces the f levels of Pu, so the transitions from or to them are unreliable.", "The remaining notes are on the crystal's structure and ground state.", "The ground state's moments on plutonium are the spins alone, without the orbital moments that spin–orbit coupling brings. The real moments on plutonium, and their order, may be quite different, or they may vanish.", "The magnetic order is undecided, since the lowest states are too close to rank with confidence.", "The gap depends on the order: in r²SCAN and on the same k-points, another state, with opposed spins and no net moment, has a gap that is 0.06 eV wider."]}, "run_times": {"this_property": ["HSE06 single point with band energies, 2 runs (13 atoms, 54 k-points, bands at 4 k-points, spin-polarised): 2.3 to 8.5 min each on 16 vCPUs (Intel Xeon).", "PBEsol+U single point, 2 runs (13 atoms, 3×3×3 k-mesh, spin-polarised): 8 to 17 s each on 4 vCPUs (Intel Xeon).", "PBEsol+U search for the lowest filling of the orbitals (13 atoms, 3×3×3 k-mesh, spin-polarised, light settings): 4.0 min on 4 vCPUs (Intel Xeon).", "r²SCAN single point with independent-particle optics, 2 runs (13 atoms, 256 k-points, spin-polarised): 32 s (1 k-point for the optics, 30 empty bands) and 6.2 min (52 empty bands, k·p interpolation between the k-points) on 16 vCPUs (Intel Xeon).", "Together these used 5.0 vCPU-hours."]}}